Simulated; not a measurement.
{"formula": "MnGeS3", "space_group": "P2_1/c", "property": "refractive index and optical absorption", "method": {"name": "r²SCAN+rVV10 by independent particles, moved to HSE06's gap, without excitons, local fields, phonons or spin–orbit coupling", "program": "dft", "known_error": "We have no test on magnets, and in our tests on 54 other crystals with direct gaps over 1.2 eV, it missed the refractive index measured below the gap by 3% on average."}, "notes": ["In a magnet one shift for all transitions is crude, and those within an ion's own shell, which colour many such crystals, are missing. Local fields would lower the index and the absorption most for light polarised perpendicular to its layers. In our tests on four layered semiconductors, that index less the one within the layers was 0.2 to 0.6 too high, so a large birefringence may be half the real one, and a small one many times too small or of the wrong sign.", "The onsets share the error of HSE06's gap. In our tests on eight chalcogenides of divalent manganese, HSE06 missed the measured gap by 0.3 eV on average, and was about 1 eV too narrow in the one oxide.", "The remaining notes are on the crystal's structure and ground state.", "A non-collinear magnetic order, of which none was calculated, may be lower.", "Without a U, the gap in r²SCAN+rVV10 of a compound with moments on an open d shell can be several times too narrow.", "r²SCAN+rVV10 can choose the wrong magnetic order, or give one to a crystal that really has none."], "caution": "The crystal's structure or ground state is in some doubt; see the notes after the results.", "values": {"refractive_index_at_long_wavelengths": 2.28, "electronic_permittivity": 5.22, "refractive_index_at_589_nm": 2.4, "refractive_index_at_589_nm_by_polarisation": {"along b": 2.39, "at 12° from a": 2.39, "at 15° from c": 2.42}, "birefringence_at_long_wavelengths": 0.042, "birefringence_at_589_nm": 0.032, "abbe_number": 14, "onset_of_direct_absorption_at_1_per_μm_eV": 3.13, "onset_above_band_gap_eV": 0.28, "onset_of_direct_absorption_at_10_per_μm_eV": 3.47, "direct_absorption_at_589_nm_per_μm": 0, "efficiency_of_an_ideal_solar_cell_0.5_μm_thick_by_direct_absorption_percent": 3.0}, "structure": {"cell": {"a": 8.57, "b": 8.349, "c": 6.698, "beta": 93.41}, "sites": [["Mn", "4e", 0.011, 0.066, 0.2147], ["Ge", "4e", 0.3041, 0.6971, 0.4934], ["S", "4e", 0.0816, 0.6631, 0.9577], ["S", "4e", 0.2148, 0.0532, 0.9764], ["S", "4e", 0.4651, 0.7544, 0.7534]], "relaxed_in": "r²SCAN+rVV10", "starting_structure": "a calculated one from the Open Quantum Materials Database"}, "ground_state": {"method": "r²SCAN+rVV10", "program": "dft", "energy_above_hull_meV_per_atom": 62, "magnetic_order": "antiferromagnetic"}, "notes_on_the_results": {"notes": ["Every transition is moved up by 1.14 eV, which makes the least direct gap 3.07 eV, as in HSE06. The band gap in HSE06 is 2.85 eV, and without phonons nothing is absorbed between the two.", "The transition across r²SCAN+rVV10's least direct gap is weak: its Kane energy 2|p|²/m is 0.05 eV, as a mean over polarisations. That is summed over the 2 transitions within about 0.03 eV of the lowest. The first transition at that point whose mean Kane energy is 1 eV or more lies 1.97 eV higher.", "Some polarisation reaches 1 per μm at 3.08 eV, and at 3.31 eV all of them do, a spread of 0.23 eV. The first polarisation lies along b and the last along c, 90° apart.", "Up to 10 eV, the mean ε₂, smoothed by 0.1 eV, has peaks of 1.8 at 3.6 eV, 5.3 at 5.3 eV and 7.0 at 8.4 eV.", "Sunlight (AM1.5G) offers 2.7 mA/cm² above the band gap of 2.85 eV, of which a film 500 nm thick on a mirror, with no reflection at its front, absorbs 1.3 by direct transitions. With only the radiative loss of a perfect absorber with that gap, a film's efficiency would be 3.0%.", "The remaining notes are on the crystal's structure and ground state.", "The crystal's relaxation moved far from the starting structure."]}, "run_times": {"this_property": ["HSE06 single point with band energies (40 atoms, 8 k-points, bands at 5 k-points, spin-polarised): 68 s on 32 vCPUs (AMD EPYC).", "r²SCAN+rVV10 single point with independent-particle optics (40 atoms, 48 k-points, 24-point k-mesh for the optics, 403 bands, k·p interpolation between the k-points, spin-polarised): 3.2 min on 16 vCPUs (AMD EPYC).", "r²SCAN+rVV10 single point with independent-particle optics (40 atoms, 48 k-points, 1 k-point for the optics, 108 empty bands, spin-polarised): 86 s on 16 vCPUs (AMD EPYC).", "Together these used 1.8 vCPU-hours."]}}